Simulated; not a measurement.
{"formula": "MgTa2Ir3", "space_group": "P4/mmm", "property": "Mössbauer parameters", "of": {"nucleus": "193Ir"}, "method": {"name": "r²SCAN", "program": "dft", "known_error": "These runs use's own PAW data, which differ from the ground state's."}, "notes": ["Spin–orbit coupling is left out, which can move the gradients at and beside Ta and Ir. In our tests it moved some heavy elements' by next to nothing, and Bi's in Bi₂Se₃ by over half."], "caution": "Some of these results are doubtful; see the notes after them.", "structure": {"cell": {"a": 2.959, "c": 10.729}, "sites": [["Mg", "1a", 0, 0, 0], ["Ta", "2g", 0, 0, 0.324], ["Ir", "1d", 0.5, 0.5, 0.5], ["Ir", "2h", 0.5, 0.5, 0.1664]], "relaxed_in": "r²SCAN", "starting_structure": "a calculated one from the Alexandria database"}, "values": {"sites": {"Ir1": {"isomer_shift_mm_per_s": 0.79, "quadrupole_splitting_mm_per_s": -0.51, "Vzz_1e21_V_per_m2": -3.32, "asymmetry": 0, "Vzz_axis": "along c"}, "Ir2": {"isomer_shift_mm_per_s": 0.81, "quadrupole_splitting_mm_per_s": 1.62, "Vzz_1e21_V_per_m2": 10.5, "asymmetry": 0, "Vzz_axis": "along c"}}, "mean_isomer_shift_mm_per_s": 0.8}, "ground_state": {"method": "r²SCAN", "program": "dft", "energy_above_hull_meV_per_atom": 56, "magnetic_order": "none"}, "notes_on_the_results": {"notes": ["The parameters are for atoms at rest. Velocities are for the γ ray of 73 keV. The splitting has the sign of eQVzz, for the ground level's tabulated quadrupole moment Q of +751 mb (Stone, IAEA, INDC(NDS)-0833, 2021). A site's number counts its element's sites in the structure's order.", "At Ir1, a coarser mesh of k-points changes the quadrupole splitting by 0.08 mm/s.", "By Löwdin's projections in the DFT code, Ir1's d orbitals hold 7.94 electrons, and dxy + dx²−y² − (dxz + dyz)/2 − dz² is −0.10, with z along the axis of Vzz; Ir2's d orbitals hold 8.15 electrons, and dxy + dx²−y² − (dxz + dyz)/2 − dz² is −0.07, with z along the axis of Vzz. These counts move charge from anions to cations, so they compare only between sites with like neighbours, and to about 0.03 electron. A positive imbalance makes Vzz more positive, but uneven p orbitals, which aren't counted, often outweigh it.", "The isomer shift is against Ir metal, from the density at the nucleus by a straight line that is fitted to the measured shifts of 7 sites. So few sites make the known error itself unsure, and five of them are complex ions, which we calculated in salts of our own choice."]}, "run_times": {"this_property": ["r²SCAN single point with electric field gradients (6 atoms, 4,232 k-points): 3.1 min on 4 vCPUs (Intel Xeon).", "r²SCAN single point with electric field gradients on a coarser k-mesh as a check (6 atoms, 1,936 k-points): 70 s on 4 vCPUs (Intel Xeon).", "r²SCAN single point (6 atoms, 972 k-points): 17 s on 4 vCPUs (AMD EPYC).", "Together these used 18 vCPU-minutes."]}}